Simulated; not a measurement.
{"film": "amorphous ZrO₂", "guest": "Ru", "charge": "+2", "method": "Plane-wave PAW DFT in our DFT code, at Γ, in fixed periodic cells with one added atom of the guest. Many starts were proposed by a learned potential, and r²SCAN found every structure here, with a cutoff of 330 eV, coarse grids and a held total spin. Energies are single points at those structures, with a free spin and the program's search for lower electronic states, in r²SCAN, r²SCAN+rVV10 and PBEsol at 570 eV, and in HSE06 and DD-PBE0 at 510 eV. (The cutoffs are smooth, and the program's warnings quote their upper ends, 10% higher.) Another method may prefer another site, spin or path than r²SCAN's. DD-PBE0 is PBE0 with 1/ε∞ of exact exchange, here 0.22. A full shell with a wide gap was tested for a magnetic state only in r²SCAN. There is no spin–orbit coupling, and no thermal or zero-point term. A cell's highest filled and lowest empty Kohn–Sham levels are given where they lie at the guest, shifted for its images, which can put them outside the gap.", "cells": "The film is modelled by 6 periodic cells, with no surface, which were chosen from 12 for a low energy and a wide gap. First the learned potential PET-MAD-S 1.6 quenched them from the melt at a median rate of about 70 K/ps, with springs to keep hot anions from pairing. r²SCAN, in an earlier build of our DFT code, then aged each by keeping whichever of over 100 local disturbances lowered it, and r²SCAN+rVV10 relaxed it to zero stress. This record uses 3 of them.", "check_against_measurements": "This film and charge haven't been checked. In the method's main check, which it missed, singly charged ions' barriers in SiO₂ and As₂Se₃ were about a quarter too low. Six looser comparisons were from 56% too low to 31% too high, and four disputed or doubtful measurements were missed by factors of 2 to 9.", "known_errors": "Cells' barriers scatter by a median 21% of their mean. A missed chain leaves a barrier too high, and a missed site too low. Searched twice as hard from another seed, 11 barriers under 2.8 eV moved by a mean of 7% (37% at worst). Higher ones are usually too high: 11 moved by a mean of 12% (39% at worst), mostly downwards. The RPA, at r²SCAN's structures, differed from 113 full shells' barriers by a mean of 4%, and VASP's r²SCAN from 14 barriers by 1%. In cells four times as large, 9 barriers at charge +1 moved by a mean of 1.4%, and 3 other saddles weren't found again. Real films have rarer and deeper traps, and other defects, than a few small cells do.", "film_alone": {"atoms_in_a_cell": {"O": 72, "Zr": 36}, "density_g_per_cm3": 5.51, "r²SCAN_permittivity_at_Γ_as_a_median_of_three_cells": {"static": 21.48, "optical": 4.61}, "gap_at_Γ_eV": {"r²SCAN": 4.1, "r²SCAN+rVV10": 4.09, "PBEsol": 3.59, "HSE06": 5.17, "DD-PBE0": 5.66}}, "definitions": "A cell's barrier is the highest top on the lowest chain of hops found that takes the guest from its lowest site to a site at least 10 Å away, and counts from the lowest site. The search, in r²SCAN, pulled the guest from the low sites in many directions, ran elastic bands between some of them, converged the saddles that mattered, and relaxed to both sides of each. The other methods were run only at the first site and r²SCAN's one or two highest tops, so they can miss their own highest. It's that atom's own barrier, with no field and no other defect. The charge is the whole cell's, and the barrier has no correction for its images. The film's strain energy is that of its atoms as they stand, with the guest taken away, over the untouched film. Its lasting change compares the last site with the first, each emptied and relaxed. Two of the film's atoms count as bonded up to 0.33 Å over their covalent radii's sum, unless both are Si, Ge, B or P and they share two or more N, O or C neighbours. A bond is listed as broken or made only if their distance also changes by over 0.5 Å, and a metal's contacts with metals, Si or Ge aren't listed.", "this_charge's_mean_energy_over_the_stablest_at_mid-gap_eV": {"r²SCAN": 0.0, "HSE06": 0.02}, "methods_spread_percent_of_r²SCAN's": 14, "methods_agree_on_the_cells'_order": true, "rates": {"about": "log₁₀ of the rate a second of such a move, from each method's mean barrier, with an assumed prefactor of 10¹³ a second, no field, and the film and the charge unchanged. An error of 0.2 eV is 1.5 powers of ten at 400 °C.", "100 °C": {"r²SCAN": -34.4, "r²SCAN+rVV10": -34.8, "PBEsol": -28.1, "HSE06": -34.8, "DD-PBE0": -34.7, "r²SCAN's_slowest_and_fastest_cells": [-36.5, -32.0]}, "400 °C": {"r²SCAN": -13.3, "r²SCAN+rVV10": -13.5, "PBEsol": -9.8, "HSE06": -13.5, "DD-PBE0": -13.4, "r²SCAN's_slowest_and_fastest_cells": [-14.5, -11.9]}}, "by_cell": {"cell 1": {"search": "11 paths that a learned potential proposed, 429 pulls and 28 bands met 276 sites and 50 converged saddles, in 19,454 force calls, of which the last 896 gained little or nothing.", "r²SCAN": {"lowest_site": {"film's_bonds_changed": {"broken": {"Zr–O": 7}, "made": {"Zr–O": 5}}, "guest's_Bader_charge_e": 1.11, "cell's_moment_μB": 0, "highest_filled_level": {"over_the_film's_valence_edge_eV": 1.48, "share_on_the_guest": 0.69}, "lowest_empty_level": {"over_the_film's_valence_edge_eV": 3.8, "share_on_the_guest": 0.42}, "film's_strain_energy_eV": 3.12}, "highest_top": {"distance_from_the_lowest_site_Å": 5.4, "film's_bonds_changed_since_then": {"broken": {"Zr–O": 7}, "made": {"Zr–O": 9}}, "neighbours_Å": "O 2.01, O 2.02, O 2.13, O 2.14, O 2.22, O 2.42, Zr 2.56, Zr 2.57, O 2.61, Zr 2.63", "guest's_Bader_charge_e": 1.05, "cell's_moment_μB": 0, "highest_filled_level": {"over_the_film's_valence_edge_eV": 1.11, "share_on_the_guest": 0.54}, "lowest_empty_level": {"over_the_film's_valence_edge_eV": 2.64, "share_on_the_guest": 0.57}, "film's_strain_energy_eV": 3.73}, "hops": [{"top_eV": 1.97, "neighbours_at_the_top_Å": "O 2.01, O 2.08, O 2.17, O 2.21, O 2.35, O 2.48", "next_site_eV": 0.5, "neighbours_there_Å": "O 1.99, O 2.04, O 2.08, O 2.09, O 2.12, O 2.20, Zr 2.58", "guest_moves_Å": 2.8, "film's_largest_move_Å": 0.5, "lesser_sites_passed": 6}, {"top_eV": 2.93, "neighbours_at_the_top_Å": "O 1.99, O 2.03, O 2.04, O 2.15, O 2.16, Zr 2.47, O 2.54", "next_site_eV": 2.1, "guest_moves_Å": 2.0, "film's_largest_move_Å": 1.6, "lesser_sites_passed": 3}, {"top_eV": 3.33, "neighbours_at_the_top_Å": "O 2.01, O 2.02, O 2.13, O 2.14, O 2.22, O 2.42, Zr 2.56, Zr 2.57, O 2.61, Zr 2.63", "next_site_eV": 0.7, "guest_moves_Å": 3.9, "film's_largest_move_Å": 1.1, "lesser_sites_passed": 3}, {"top_eV": 2.31, "next_site_eV": 1.12, "neighbours_there_Å": "O 2.05, O 2.07, O 2.08, O 2.09, O 2.12, O 2.21, Zr 2.65, Zr 2.67", "guest_moves_Å": 2.8, "film's_largest_move_Å": 0.6, "lesser_sites_passed": 1}, {"top_eV": 2.55, "next_site_eV": 1.87, "guest_moves_Å": 1.0, "film's_largest_move_Å": 0.6}, {"top_eV": 3.09, "top_is": "the highest point of a pull or a band, as no saddle converged", "neighbours_at_the_top_Å": "O 2.01, O 2.05, O 2.09, O 2.17, O 2.26, O 2.54, Zr 2.70, Zr 2.73", "next_site_eV": 2.59, "neighbours_there_Å": "O 2.02, O 2.05, O 2.07, O 2.08, O 2.09, O 2.47, Zr 2.62", "guest_moves_Å": 1.3, "film's_largest_move_Å": 0.7}], "film's_bonds_changed_at_the_end": {"broken": {"Zr–O": 10}, "made": {"Zr–O": 14}}, "lasting_change_in_the_film_eV": -0.13}}, "cell 2": {"search": "8 paths that a learned potential proposed, 300 pulls and 16 bands met 154 sites and 37 converged saddles, in 11,765 force calls, of which the last 5,025 gained little or nothing.", "r²SCAN": {"lowest_site": {"film's_bonds_changed": {"broken": {"Zr–O": 1}}, "neighbours_Å": "O 2.10, O 2.12, O 2.12, O 2.15, O 2.17, O 2.20", "guest's_Bader_charge_e": 1.13, "cell's_moment_μB": 0, "highest_filled_level": {"over_the_film's_valence_edge_eV": 1.95, "share_on_the_guest": 0.7}, "film's_strain_energy_eV": 2.01}, "highest_top": {"distance_from_the_lowest_site_Å": 8.4, "film's_bonds_changed_since_then": {"made": {"Zr–O": 1}}, "neighbours_Å": "O 2.01, O 2.05, O 2.16, O 2.17, O 2.34, O 2.45, Zr 2.69", "guest's_Bader_charge_e": 1.03, "cell's_moment_μB": 0.0, "guest's_Hirshfeld_moment_μB": 0.03, "highest_filled_level": {"over_the_film's_valence_edge_eV": 1.07, "share_on_the_guest": 0.59}, "lowest_empty_level": {"over_the_film's_valence_edge_eV": 2.63, "share_on_the_guest": 0.62}, "film's_strain_energy_eV": 3.61, "atoms_within_3.6_Å_of_the_guest_xyz": "O 0.18 -1.57 1.24; O -0.65 1.02 1.65; O 0.89 1.84 -0.71; O -0.18 -1.00 -1.92; O 2.13 0.24 0.95; O -2.13 -1.19 0.11; Zr -0.48 -2.58 -0.57; Zr -1.61 -0.76 2.08; Zr 1.06 2.04 1.50; Zr 1.18 0.53 -2.46; O 1.51 -2.70 -0.72; Zr 2.39 -1.85 1.08; O -2.96 0.76 -1.57; O -0.56 1.45 -3.14"}, "hops": [{"top_eV": 3.25, "next_site_eV": 1.6, "neighbours_there_Å": "O 2.05, O 2.07, O 2.08, O 2.10, O 2.14, O 2.14, Zr 2.63, Zr 2.71", "guest_moves_Å": 2.8, "film's_largest_move_Å": 0.6, "lesser_sites_passed": 1}, {"top_eV": 2.93, "neighbours_at_the_top_Å": "O 2.02, O 2.04, O 2.05, O 2.08, O 2.11, O 2.69, O 2.71", "next_site_eV": 1.25, "neighbours_there_Å": "O 2.02, O 2.04, O 2.09, O 2.10, O 2.12, O 2.14", "guest_moves_Å": 1.3, "film's_largest_move_Å": 0.7, "lesser_sites_passed": 1}, {"top_eV": 3.47, "neighbours_at_the_top_Å": "O 2.00, O 2.08, O 2.10, O 2.14, O 2.31, O 2.47, O 2.67, Zr 2.68", "next_site_eV": 0.42, "guest_moves_Å": 4.3, "film's_largest_move_Å": 0.3, "lesser_sites_passed": 7}, {"top_eV": 3.29, "neighbours_at_the_top_Å": "O 1.96, O 2.04, O 2.05, O 2.27, O 2.50, Zr 2.51, Zr 2.55", "next_site_eV": 2.69, "neighbours_there_Å": "O 2.03, O 2.04, O 2.11, O 2.14, O 2.14, O 2.35, Zr 2.48, Zr 2.61", "guest_moves_Å": 2.6, "film's_largest_move_Å": 0.4, "lesser_sites_passed": 2}, {"top_eV": 3.67, "neighbours_at_the_top_Å": "O 2.01, O 2.05, O 2.16, O 2.17, O 2.34, O 2.45, Zr 2.69", "next_site_eV": 0.72, "neighbours_there_Å": "O 2.10, O 2.11, O 2.11, O 2.16, O 2.17, O 2.19, Zr 2.60", "guest_moves_Å": 2.5, "film's_largest_move_Å": 0.4, "lesser_sites_passed": 2}, {"top_eV": 1.72, "neighbours_at_the_top_Å": "O 1.86, O 1.96, O 2.02, O 2.59", "next_site_eV": 1.39, "guest_moves_Å": 2.3, "film's_largest_move_Å": 0.5, "lesser_sites_passed": 3}], "film's_bonds_changed_at_the_end": {"broken": {"Zr–O": 1}, "made": {"Zr–O": 2}}, "lasting_change_in_the_film_eV": 0.0}}}, "doubts": ["Some of these results are doubtful; see the notes after them."], "notes_on_the_results": {"doubts": ["At the highest top in cell 1, the program questions the state or energy in r²SCAN and r²SCAN+rVV10 (unconfirmed_nonmagnetic_state).", "The search in cell 1 was still finding lower chains or sites near its end.", "At the highest top in cell 3, the state in r²SCAN, r²SCAN+rVV10, PBEsol, HSE06 and DD-PBE0 has a moment of about 0 μB, but the structure was found with 2.", "In cell 3 the guest leaves the film damaged, so a lower way probably exists, which may be a collective one."]}, "run_times": ["further relaxations at one charge, in r²SCAN at the searches' cutoff, in our DFT code, 3 runs (109 atoms): 71 to 158 s each on one H200.", "a stretch of the search for hops, in r²SCAN at the searches' cutoff, in our DFT code, 6 runs (109 atoms): 442 to 1,330 s each on one H200.", "searches for saddles and their ends with a learned potential, and not DFT, 6 runs (109 atoms): 315 to 826 s each on one shared H100.", "saddles from proposed paths, in r²SCAN at the searches' cutoff, in our DFT code, 3 runs (109 atoms): 210 to 630 s each on one H200.", "bands that could complete a lower chain, in r²SCAN at the searches' cutoff, in our DFT code, 4 runs (109 atoms): 20 to 79 s each on one H100.", "a stretch of the search for hops, in r²SCAN at the searches' cutoff, in our DFT code (109 atoms): 486 s on one H100.", "single points in r²SCAN, with the search for lower states, in our DFT code, 11 runs (108 to 109 atoms): 109 to 2,469 s each on 8 vCPUs (AMD EPYC, AMD EPYC 9755).", "single points in r²SCAN, then r²SCAN+rVV10, then PBEsol, with the search for lower states, in our DFT code, 7 runs (109 atoms): 297 to 813 s each on 8 vCPUs (AMD EPYC, AMD EPYC 9755, Intel Xeon).", "single points in HSE06, then DD-PBE0, with the search for lower states, in our DFT code, 6 runs (109 atoms): 31 to 66 s each on one H200.", "single points in HSE06, then DD-PBE0, with the search for lower states, in our DFT code (109 atoms): 51 s on one H100.", "relaxations of the film with the guest taken out, in r²SCAN at the searches' cutoff, in our DFT code, 3 runs (108 atoms): 211 to 383 s each on 4 vCPUs (AMD EPYC, AMD EPYC 9755)."]}